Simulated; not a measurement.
{"formula": "La3YO6", "space_group": "R-3", "property": "spin–orbit splittings at the band edges", "method": {"name": "r²SCAN with spin–orbit coupling", "program": "dft", "known_error": "In our tests on 11 semiconductors with no atom heavier than tellurium, r²SCAN's split-off energies were typically 5% under the measured ones (in Carrier and Wei, arXiv:cond-mat/0403409), while its gaps are usually too narrow, and its spin splittings have had only one test against measurement (Sakano et al., arXiv:1205.3005)."}, "notes": ["The bands, and so the gap, were made self-consistent with spin–orbit coupling, with no atom moved.", "The crystal has an inversion, which with time reversal keeps every level twofold, so no band's spins are split.", "Coordinates of k are in the reciprocal axes of the conventional cell.", "The remaining notes are on the crystal's structure and ground state.", "The gap in r²SCAN is typically 20 to 30% too narrow, by our tests."], "caution": "The crystal's structure or ground state is in some doubt; see the notes after the results.", "structure": {"cell": {"a": 10.145, "c": 11.786}, "sites": [["La", "18f", 0.0384, 0.2661, 0.2089], ["Y", "3a", 0, 0, 0], ["Y", "3b", 0, 0, 0.5], ["O", "18f", 0.0273, 0.1845, 0.8776], ["O", "18f", 0.0304, 0.2122, 0.4057]], "relaxed_in": "r²SCAN", "starting_structure": "a calculated one from the Alexandria database"}, "values": {"r²SCAN_gap_without_the_coupling_eV": 4.31, "r²SCAN_gap_with_the_coupling_eV": 4.3, "valence_top_at": "near k = (0.07, 0.32, 0.22)", "conduction_bottom_at": "Γ", "valence_spin_splitting_meV": 0, "valence_spin_splitting_coefficient_α_eV_Å": 0, "conduction_spin_splitting_meV": 0, "conduction_spin_splitting_coefficient_α_eV_Å": 0}, "ground_state": {"method": "r²SCAN", "program": "dft", "energy_above_hull_meV_per_atom": 4, "magnetic_order": "none"}, "notes_on_the_results": {"notes": ["Without the coupling, neither edge is a threefold level that lies clear of the other bands, so no split-off energy is given.", "The remaining notes are on the crystal's structure and ground state.", "Learned potentials relaxed some other structures of this formula and put them higher, and DFT didn't calculate them, so one may still be lower."]}, "run_times": {"this_property": ["r²SCAN+SOC single point with band energies (20 atoms, 32 k-points, with a search for the band edges): 10 min on 16 vCPUs (AMD EPYC)."]}}